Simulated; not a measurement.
{"series": "recombinative desorption, as the reaction changes (crystal: Si; face: (001)-2×1; cover of the other sites: H; site: the two atoms of one dimer; a guest atom: with one P atom just under the site)", "what_changes": "the reaction", "about": "These values are gathered from the members' own records, and the series may have further members that aren't given here. A pair of members is compared in the methods that have both. The methods disagree on it if two put it in opposite orders, each by more than any stated margin, and it's otherwise too close to tell if one is within that margin. Signs are counted likewise. A percentage is null where the mean size is within the margin. Agreement between methods doesn't show that they're right.", "quantities": [{"quantity": "the barrier from the lowest earlier minimum on the surface to the saddle, in eV", "methods_and_checks": ["Plane-wave PAW DFT on slabs in the DFT code, with no zero-point terms. A learned potential proposed the structures, r²SCAN+rVV10 converged them, and any other method is a single point on those. This sort of step missed our check against measurements. Against 6 measured barriers to the desorption of H₂ from Si, Ge and diamond, and of HCl and HBr from Ge, with zero-point terms added and the lowest of our mechanisms for each, r²SCAN+rVV10 was off by 0.33 eV on average (15% of their mean size), and too high in 4. On the same structures the error was 0.34 eV (15%) in HSE06-D3(BJ), 0.43 eV (19%) in rev-vdW-DF2, 0.49 eV (21%) in RPBE. Of 8 differences over 0.3 eV between those cases, r²SCAN+rVV10 had the right sign in 8, and was off by 0.63 eV (39%) on average. Most of the references rest on desorption peaks with an assumed prefactor, and are uncertain by about 15%. The largest misses, on diamond, are each for one mechanism. RPBE has no dispersion term, so can put a state that dispersion binds, as it does a large adsorbed molecule, far too high. The methods' agreement is therefore also counted without it."], "members": [{"member": "Cl* + H* → HCl(g), at the two atoms of one dimer (Si–Cl and Si–H)", "note": "The program warned of one of its states in HSE06-D3(BJ).", "r²SCAN+rVV10": 2.08, "HSE06-D3(BJ)": 2.16, "rev-vdW-DF2": 1.94, "RPBE": 1.85}, {"member": "H* + H* → H₂(g), at the two atoms of one dimer (Si–H and Si–H)", "note": "The program warned of one of its states in HSE06-D3(BJ).", "r²SCAN+rVV10": 2.3, "HSE06-D3(BJ)": 2.38, "rev-vdW-DF2": 2.11, "RPBE": 2.06}], "agreement": {"margin": 0.03, "all methods but RPBE": {"on_each_member's_sign": {"agree": 2, "disagree": 0}, "on_each_pair's_order": {"agree": 1, "disagree": 0}}, "all methods": {"on_each_member's_sign": {"agree": 2, "disagree": 0}, "on_each_pair's_order": {"agree": 1, "disagree": 0}}, "HSE06-D3(BJ) against r²SCAN+rVV10": {"on_each_member's_sign": {"agree": 2, "disagree": 0}, "on_each_pair's_order": {"agree": 1, "disagree": 0}, "mean_difference": 0.08, "mean_absolute_difference_as_percent_of_the_mean_size": 3.7, "mean_absolute_difference_in_changes_between_members_as_percent_of_their_mean_size": 0.0}, "rev-vdW-DF2 against r²SCAN+rVV10": {"on_each_member's_sign": {"agree": 2, "disagree": 0}, "on_each_pair's_order": {"agree": 1, "disagree": 0}, "mean_difference": -0.165, "mean_absolute_difference_as_percent_of_the_mean_size": 7.5, "mean_absolute_difference_in_changes_between_members_as_percent_of_their_mean_size": 22.7}, "RPBE against r²SCAN+rVV10": {"on_each_member's_sign": {"agree": 2, "disagree": 0}, "on_each_pair's_order": {"agree": 1, "disagree": 0}, "mean_difference": -0.235, "mean_absolute_difference_as_percent_of_the_mean_size": 10.7, "mean_absolute_difference_in_changes_between_members_as_percent_of_their_mean_size": 4.5}}}, {"quantity": "the largest rise on the whole way from the reactants to the products, any desorption included, in eV", "methods_and_checks": ["Plane-wave PAW DFT on slabs in the DFT code, with no zero-point terms. A learned potential proposed the structures, r²SCAN+rVV10 converged them, and any other method is a single point on those. This sort of step missed our check against measurements. Against 6 measured barriers to the desorption of H₂ from Si, Ge and diamond, and of HCl and HBr from Ge, with zero-point terms added and the lowest of our mechanisms for each, r²SCAN+rVV10 was off by 0.33 eV on average (15% of their mean size), and too high in 4. On the same structures the error was 0.34 eV (15%) in HSE06-D3(BJ), 0.43 eV (19%) in rev-vdW-DF2, 0.49 eV (21%) in RPBE. Of 8 differences over 0.3 eV between those cases, r²SCAN+rVV10 had the right sign in 8, and was off by 0.63 eV (39%) on average. Most of the references rest on desorption peaks with an assumed prefactor, and are uncertain by about 15%. The largest misses, on diamond, are each for one mechanism. RPBE has no dispersion term, so can put a state that dispersion binds, as it does a large adsorbed molecule, far too high. The methods' agreement is therefore also counted without it."], "members": [{"member": "Cl* + H* → HCl(g), at the two atoms of one dimer (Si–Cl and Si–H)", "note": "The program warned of one of its states in HSE06-D3(BJ).", "r²SCAN+rVV10": 2.17, "HSE06-D3(BJ)": 2.16, "rev-vdW-DF2": 1.99, "RPBE": 1.85}, {"member": "H* + H* → H₂(g), at the two atoms of one dimer (Si–H and Si–H)", "note": "The program warned of one of its states in HSE06-D3(BJ).", "r²SCAN+rVV10": 2.3, "HSE06-D3(BJ)": 2.38, "rev-vdW-DF2": 2.11, "RPBE": 2.06}], "agreement": {"margin": 0.03, "all methods but RPBE": {"on_each_member's_sign": {"agree": 2, "disagree": 0}, "on_each_pair's_order": {"agree": 1, "disagree": 0}}, "all methods": {"on_each_member's_sign": {"agree": 2, "disagree": 0}, "on_each_pair's_order": {"agree": 1, "disagree": 0}}, "HSE06-D3(BJ) against r²SCAN+rVV10": {"on_each_member's_sign": {"agree": 2, "disagree": 0}, "on_each_pair's_order": {"agree": 1, "disagree": 0}, "mean_difference": 0.035, "mean_absolute_difference_as_percent_of_the_mean_size": 2.0, "mean_absolute_difference_in_changes_between_members_as_percent_of_their_mean_size": 69.2}, "rev-vdW-DF2 against r²SCAN+rVV10": {"on_each_member's_sign": {"agree": 2, "disagree": 0}, "on_each_pair's_order": {"agree": 1, "disagree": 0}, "mean_difference": -0.185, "mean_absolute_difference_as_percent_of_the_mean_size": 8.3, "mean_absolute_difference_in_changes_between_members_as_percent_of_their_mean_size": 7.7}, "RPBE against r²SCAN+rVV10": {"on_each_member's_sign": {"agree": 2, "disagree": 0}, "on_each_pair's_order": {"agree": 1, "disagree": 0}, "mean_difference": -0.28, "mean_absolute_difference_as_percent_of_the_mean_size": 12.5, "mean_absolute_difference_in_changes_between_members_as_percent_of_their_mean_size": 61.5}}}, {"quantity": "the reaction energy, in eV", "methods_and_checks": ["Plane-wave PAW DFT on slabs in the DFT code, with no zero-point terms. A learned potential proposed the structures, r²SCAN+rVV10 converged them, and any other method is a single point on those. This sort of step missed our check against measurements. Against 6 measured barriers to the desorption of H₂ from Si, Ge and diamond, and of HCl and HBr from Ge, with zero-point terms added and the lowest of our mechanisms for each, r²SCAN+rVV10 was off by 0.33 eV on average (15% of their mean size), and too high in 4. On the same structures the error was 0.34 eV (15%) in HSE06-D3(BJ), 0.43 eV (19%) in rev-vdW-DF2, 0.49 eV (21%) in RPBE. Of 8 differences over 0.3 eV between those cases, r²SCAN+rVV10 had the right sign in 8, and was off by 0.63 eV (39%) on average. Most of the references rest on desorption peaks with an assumed prefactor, and are uncertain by about 15%. The largest misses, on diamond, are each for one mechanism. RPBE has no dispersion term, so can put a state that dispersion binds, as it does a large adsorbed molecule, far too high. The methods' agreement is therefore also counted without it."], "members": [{"member": "Cl* + H* → HCl(g), at the two atoms of one dimer (Si–Cl and Si–H)", "note": "The program warned of one of its states in HSE06-D3(BJ).", "r²SCAN+rVV10": 2.17, "HSE06-D3(BJ)": 2.12, "rev-vdW-DF2": 1.99, "RPBE": 1.58}, {"member": "H* + H* → H₂(g), at the two atoms of one dimer (Si–H and Si–H)", "note": "The program warned of one of its states in HSE06-D3(BJ).", "r²SCAN+rVV10": 1.28, "HSE06-D3(BJ)": 1.26, "rev-vdW-DF2": 1.11, "RPBE": 0.92}], "agreement": {"margin": 0.03, "all methods but RPBE": {"on_each_member's_sign": {"agree": 2, "disagree": 0}, "on_each_pair's_order": {"agree": 1, "disagree": 0}}, "all methods": {"on_each_member's_sign": {"agree": 2, "disagree": 0}, "on_each_pair's_order": {"agree": 1, "disagree": 0}}, "HSE06-D3(BJ) against r²SCAN+rVV10": {"on_each_member's_sign": {"agree": 2, "disagree": 0}, "on_each_pair's_order": {"agree": 1, "disagree": 0}, "mean_difference": -0.035, "mean_absolute_difference_as_percent_of_the_mean_size": 2.0, "mean_absolute_difference_in_changes_between_members_as_percent_of_their_mean_size": 3.4}, "rev-vdW-DF2 against r²SCAN+rVV10": {"on_each_member's_sign": {"agree": 2, "disagree": 0}, "on_each_pair's_order": {"agree": 1, "disagree": 0}, "mean_difference": -0.175, "mean_absolute_difference_as_percent_of_the_mean_size": 10.1, "mean_absolute_difference_in_changes_between_members_as_percent_of_their_mean_size": 1.1}, "RPBE against r²SCAN+rVV10": {"on_each_member's_sign": {"agree": 2, "disagree": 0}, "on_each_pair's_order": {"agree": 1, "disagree": 0}, "mean_difference": -0.475, "mean_absolute_difference_as_percent_of_the_mean_size": 27.5, "mean_absolute_difference_in_changes_between_members_as_percent_of_their_mean_size": 25.8}}}]}